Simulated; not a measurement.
{"formula": "CoIrPt14", "space_group": "Amm2", "property": "magnetic ground state among collinear orders", "method": {"name": "r²SCAN", "program": "dft", "known_error": "On metals of V to Ni other than oxides and halides in our tests, it told rightly whether a magnet has a net moment or is an antiferromagnet in 82 of 96, made strong magnets' net moments 14% too large on average, and gave moments to 13 of 22 that have no magnetic order. Its competing phases and elements may have used any of our builds. Put on one zero, their energies agreed within 0.13 meV per atom in nine of ten, but about one magnetic run in fifty ended in another state."}, "notes": ["The moments are spins alone, and a site's is that within a sphere whose radius is about 0.4 of its atom's shortest bond.", "A label such as Pt1 counts that element's sites, in the structure's order.", "The values with spin–orbit coupling rest on a further run, with no atom moved and the spins started along c. All the others leave it out.", "Moments that are too large can reverse the polarisation's sign, as they do in iron.", "r²SCAN puts the magnetic metals Cr, Fe and Co too low in energy beside many of their compounds, so one that has been made can seem unstable, most of all where that element is among its competing phases.", "In our tests r²SCAN made most magnetic metals' net moments too large, a few by over half. A weak moment can be several times too large, and even a large one may not be real."], "caution": "Some of these results are doubtful; see the notes after them.", "values": {"magnetic_order": "ferromagnetic", "kind_of_order_is_decided_in_this_method": true, "net_moment_μB_per_formula_unit": 6.87, "magnetisation_T": 0.33, "site_moments_μB": {"Co": 2.39, "Ir": 0.69, "Pt1": 0.16, "Pt2": 0.29, "Pt3": 0.3, "Pt4": 0.3, "Pt5": 0.29, "Pt6": 0.26, "Pt7": 0.31}, "spin_polarisation_at_fermi_level_percent": -8, "with_spin_orbit": {"sizes_of_spin_moments_μB": {"Co": 2.36, "Ir": 0.48, "Pt": {"from": 0.09, "to": 0.19}}, "net_spin_moment_μB_per_formula_unit": 5.01}, "without_it_on_the_same_k_points": {"sizes_of_spin_moments_μB": {"Co": 2.38, "Ir": 0.6, "Pt": {"from": 0.14, "to": 0.27}}, "net_spin_moment_μB_per_formula_unit": 6.21}, "list_of_orders": [{"order": "parallel spins", "energy_meV_per_magnetic_atom": 0}, {"order": "spins opposed in 2/3 of the Co–Co pairs at 5.52 Å and none at 9.16 Å", "energy_meV_per_magnetic_atom": 5.2}, {"order": "spins opposed in 2/3 of the Co–Co pairs at 5.52 Å and all at 9.16 Å", "energy_meV_per_magnetic_atom": 15.5}, {"order": "spins opposed in 2/3 of the Co–Co pairs at 5.52 Å and half at 9.16 Å", "energy_meV_per_magnetic_atom": 26}]}, "structure": {"cell": {"a": 9.157, "b": 5.51, "c": 9.574}, "sites": [["Co", "2a", 0, 0, 0], ["Ir", "2a", 0, 0, 0.4952], ["Pt", "2b", 0.5, 0, 0.1622], ["Pt", "2b", 0.5, 0, 0.6636], ["Pt", "4c", 0.2468, 0, 0.8299], ["Pt", "4c", 0.2475, 0, 0.3299], ["Pt", "4d", 0, 0.2507, 0.2489], ["Pt", "4e", 0.5, 0.2502, 0.9134], ["Pt", "8f", 0.2415, 0.2486, 0.0776]], "relaxed_in": "r²SCAN", "starting_structure": "a calculated one from the Alexandria database"}, "ground_state": {"method": "r²SCAN", "program": "dft", "energy_above_hull_meV_per_atom": 63}, "notes_on_the_results": {"notes": ["By their coarse meshes of k-points, the list's energies can be several meV off.", "The polarisation is averaged over about 0.1 eV, and is negative since it favours the minority spin.", "This is the lowest state found from nine collinear starts. The list's distances and energies, per Co, are from rougher runs with fewer k-points, on the structure relaxed from parallel spins. With the two compared states relaxed and with the full k-points, the best other state lies 9.7 meV per Co higher. The list leaves out further states, from +30 up."]}}